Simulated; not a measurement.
{"formula": "CsIrPbH6", "space_group": "P3m1", "property": "Bader charges", "method": {"name": "r²SCAN, with Bader's analysis of the density", "program": "our DFT code", "known_error": "In our tests on over 100 crystals, our DFT code's and VASP's mean charges of an element differed by 0.01 e in the median, and by about 0.3 e at most, in perchlorates, where our DFT code's match a calculation with all the electrons."}, "notes": ["A Bader charge is not an oxidation state: in a salt it's usually smaller, and in an alloy it also counts how the atoms share the space.", "Our own script averages the atoms' charges, and gives any maximum of the density on a bond between two like atoms of a non-metal or metalloid to those atoms.", "The values leave out spin–orbit coupling.", "The remaining notes are on the crystal's structure and ground state.", "The gap in r²SCAN is typically 20 to 30% too narrow, by our tests.", "With spin–orbit coupling a gap in r²SCAN is usually too narrow, so it needn't be nearer the real one than the gap without."], "structure": {"cell": {"a": 5.155, "c": 6.131}, "sites": [["Cs", "1a", 0, 0, 0], ["Ir", "1b", "1/3", "2/3", 0.4173], ["Pb", "1c", "2/3", "1/3", 0.5354], ["H", "3d", 0.1792, 0.8208, 0.5662], ["H", "3d", 0.4821, 0.5179, 0.2474]], "relaxed_in": "r²SCAN", "starting_structure": "a calculated one from the Alexandria database"}, "values": {"mean_charges_e": {"Cs": 0.82, "Ir": 0.13, "Pb": 0.98, "H": -0.32}, "mean_basin_volumes_Å3": {"Cs": 39.0, "Ir": 20.9, "Pb": 28.5, "H": 8.7}}, "ground_state": {"method": "r²SCAN", "program": "our DFT code", "energy_above_hull_meV_per_atom": 0, "magnetic_order": "none"}, "run_times": {"this_property": ["Our DFT code, r²SCAN single point with Bader charges (9 atoms, 288 k-points): 13 s on 4 vCPUs (Intel Xeon)."]}}